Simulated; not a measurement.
{"formula": "MgMnZn4", "space_group": "F-43m", "property": "relaxed structure and formation energy", "method": {"name": "r²SCAN", "program": "dft", "known_error": "On magnetic metals in our tests, it missed measured formation enthalpies by 0.08 eV per atom and volumes by 2% on average. Its competing phases and elements may have used any of our builds. Put on one zero, their energies agreed within 0.13 meV per atom in nine of ten, but about one magnetic run in fifty ended in another state."}, "notes": ["A learned potential took the relaxation's first steps, and DFT finished it. No distortion of lower symmetry was looked for, except any that an order of spins or orbitals brings, so the crystal may be unstable against one.", "The hull is built from a list of measured and predicted phases of these elements, in the same method. Most of those were relaxed by a learned potential and then loosely by DFT, which in a few left the potential's cell as it was.", "In our tests the cohesive energies of 22 transition metals missed by 0.4 eV per atom on average, and a compound carries its elements' errors in proportion.", "The states at the Fermi level are averaged over about 0.1 eV.", "The formation energy is relative to hcp Mg, antiferromagnetic δ-Mn (lower in r²SCAN than its usual form) and hcp Zn.", "Our list of phases has no other structure of this formula, so none was compared.", "r²SCAN can give a metal moments that are too large, or that the real one lacks, and can choose the wrong order."], "caution": "Some of these results are doubtful; see the notes after them.", "values": {"formation_energy_eV_per_atom": -0.121, "energy_above_hull_meV_per_atom": 14, "cohesive_energy_eV_per_atom": 1.93, "band_gap_eV": 0.0, "states_at_fermi_level_per_eV_per_atom": 0.22, "unenhanced_sommerfeld_coefficient_mJ_per_K2_per_mol_of_atoms": 0.53, "density_g_per_cm3": 6.23, "volume_Å3_per_atom": 15.14, "magnetic_order": "antiferromagnetic", "kind_of_order_is_decided_in_this_method": true, "net_moment_μB_per_formula_unit": 0.0, "dimensions_of_bonding": 3, "is_polar": false, "nearest_neighbours_Å": {"Zn–Zn": 2.51, "Mg–Zn": 2.96, "Mn–Zn": 2.96}, "neighbours": {"Mg": "12 Zn at 2.96 Å and 4 Mn at 3.09 Å", "Mn": "12 Zn at 2.96 Å and 4 Mg at 3.09 Å", "Zn": "6 Zn (3 at 2.51 and 3 at 2.53 Å), 3 Mn at 2.96 Å and 3 Mg at 2.96 Å [icosahedron]"}, "lowest_mixture_of_other_formulas": [{"formula": "MgZn2", "space_group": "P6_3/mmc", "share_of_atoms": 0.5, "formation_energy_eV_per_atom": -0.165, "structure_is_from": "the Materials Project"}, {"formula": "MnZn2", "space_group": "P6_3/mmc", "share_of_atoms": 0.5, "formation_energy_eV_per_atom": -0.105, "structure_is_by_analogy": true}], "energy_above_that_mixture_meV_per_atom": 14}, "structure": {"cell": {"a": 7.136}, "sites": [["Mg", "4a", 0, 0, 0], ["Mn", "4c", 0.25, 0.25, 0.25], ["Zn", "16e", 0.6246, 0.6246, 0.6246]], "relaxed_in": "r²SCAN", "before_relaxation": {"source": "a calculated one from the Alexandria database", "space_group": "F-43m", "cell": {"a": 7.193}, "sites": [["Mg", "4a", 0, 0, 0], ["Mn", "4c", 0.25, 0.25, 0.25], ["Zn", "16e", 0.6243, 0.6243, 0.6243]]}}, "notes_on_the_results": {"notes": ["In its magnetic order, a distortion strains the crystal by up to 0.4% and shifts atoms by up to 0.03 Å, which is averaged out in the structure that is given.", "Its electrons could fill whole bands, but these overlap the next by at least 1.57 eV."]}, "run_times": {"relaxation_and_ground_state": ["The learned potential PET-OMat, first guess at the structure, which DFT may not use (6 atoms): 9 s on 4 vCPUs (AMD EPYC).", "r²SCAN single point, 6 runs (spin-polarised): from 6 s (6 atoms, 5×5×5 k-mesh) to 17 s (12 atoms, 256 k-points, light settings) on 4 vCPUs (AMD EPYC), summing to 75 s.", "r²SCAN single point, 2 runs (spin-polarised): 13 s (24 atoms, 128 k-points, light settings) and 13 s (12 atoms, 500 k-points) on 16 vCPUs (AMD EPYC).", "r²SCAN relaxation (6 atoms, 432 k-points, spin-polarised, 4 steps): 12 s on 4 vCPUs (AMD EPYC).", "r²SCAN relaxation (12 atoms, 242 k-points, spin-polarised, 5 steps): 14 s on 16 vCPUs (AMD EPYC).", "r²SCAN single point with band energies (12 atoms, 500 k-points, bands at 150 k-points, spin-polarised): 43 s on 16 vCPUs (AMD EPYC).", "Together these used 29 vCPU-minutes."]}}